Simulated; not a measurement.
{"formula": "Na2C2", "space_group": "Immm", "property": "effective masses", "method": {"name": "r²SCAN without spin–orbit coupling or phonons, as the bare bands' conductivity masses, averaged over each edge's carriers at 300 K", "program": "The DFT code and BoltzTraP2 26.3.1", "known_error": "In our tests against HSE06 with spin–orbit coupling, r²SCAN's mean masses were 8% off for the electrons of 12 semiconductors and 13% off for the holes of nine, which were mostly too light."}, "notes": ["A carrier's mass is the harmonic mean over directions.", "The distance to the next band is the least at one k-point, among the states within 0.1 eV of the edge.", "Coordinates of k are in the reciprocal axes of the conventional cell.", "The remaining notes are on the crystal's structure and ground state.", "The gap in r²SCAN is typically 20 to 30% too narrow, by our tests."], "values": {"electron_mass_mₑ": 0.83, "electron_masses_by_direction_mₑ": {"along a": 0.7, "along b": 0.7, "along c": 1.4}, "electron_density_of_states_mass_mₑ": 1.4, "effective_density_of_conduction_states_at_300_K_per_cm3": 3.9e+19, "conduction_bottom_at": "zone-boundary point k = (0.5, 0.5, 0)", "distance_to_the_next_conduction_band_eV": 1.49, "hole_mass_mₑ": 2.8, "hole_masses_by_direction_mₑ": {"along b": 1.1, "along a": 7.0, "along c": 44}, "hole_density_of_states_mass_mₑ": 8.7, "effective_density_of_valence_states_at_300_K_per_cm3": 6.4e+20, "valence_top_at": "zone-boundary point k = (0.5, 0.5, 0.5)", "distance_to_the_next_valence_band_eV": 0.88}, "structure": {"cell": {"a": 4.123, "b": 5.401, "c": 6.321}, "sites": [["Na", "4i", 0, 0, 0.2455], ["C", "4g", 0, 0.384, 0]], "relaxed_in": "r²SCAN", "starting_structure": "a measured one from the Crystallography Open Database"}, "ground_state": {"method": "r²SCAN", "program": "dft", "energy_above_hull_meV_per_atom": 114, "magnetic_order": "none"}, "run_times": {"this_property": ["r²SCAN single point with band energies, 5 runs (4 atoms, 144 k-points): from 6 s (bands at 120 k-points) to 8 s (bands at 320 k-points) on 4 vCPUs (AMD EPYC), summing to 36 s.", "BoltzTraP2, band interpolation and Boltzmann transport (4 atoms, 2 bands, 632 irreducible k-points): 8 s on 4 vCPUs (AMD EPYC).", "Together these used 2.9 vCPU-minutes."]}}